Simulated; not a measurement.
{"series": "decomposition of an adsorbed fragment, as the crystal changes (reaction: SH* → S* + H*; face: (110); cover of the other sites: none; site: two bonded surface atoms; other atom's group: H)", "what_changes": "the crystal", "about": "These values are gathered from the members' own records, and the series may have further members that aren't given here. A pair of members is compared in the methods that have both. The methods disagree on it if two put it in opposite orders, each by more than any stated margin, and it's otherwise too close to tell if one is within that margin. Signs are counted likewise. A percentage is null where the mean size is within the margin. Agreement between methods doesn't show that they're right.", "quantities": [{"quantity": "the reaction energy, in eV", "methods_and_checks": ["Plane-wave PAW DFT on slabs in VASP 6.6.1, with no zero-point terms. A learned potential proposed the structures, r²SCAN+rVV10 converged them, and any other method is a single point on those. This sort of step missed our check against measurements. Against a barrier that we estimated from the measured lifetime of SiH₃ on Si(001) and an assumed prefactor, with zero-point terms added and the lowest of our mechanisms, r²SCAN+rVV10 was 0.34 eV too low (36% of its size). On the same structures the error was 0.34 eV (37%) in HSE06-D3(BJ), 0.53 eV (56%) in rev-vdW-DF2, 0.40 eV (43%) in RPBE. These checks, and any counts of repeated searches, are from calculations in our DFT code, another code. On our DFT code's structures for 81 cases, VASP's barriers and energies differed from that code's by a mean 0.016 eV in r²SCAN+rVV10 (1.4% of their mean size), by 0.009 eV or less in HSE06-D3(BJ) and RPBE (under 1%), and by 0.031 eV in rev-vdW-DF2 (3%). In the 38 quickest of 64 cases that were repeated whole, r²SCAN+rVV10's values differed by a median 0.013 eV (1%). But three of those searches ended with another path or site, and had values up to fourfold, or 1.5 eV, apart. RPBE has no dispersion term, so can put a state that dispersion binds, as it does a large adsorbed molecule, far too high. The methods' agreement is therefore also counted without it."], "members": [{"member": "AlAs, at two bonded surface atoms (Al–SH and As–H)", "r²SCAN+rVV10": 0.56, "HSE06-D3(BJ)": 0.55, "rev-vdW-DF2": 0.5, "RPBE": 0.62}, {"member": "GaP, at two bonded surface atoms (Ga–SH and P–H)", "r²SCAN+rVV10": 0.33, "HSE06-D3(BJ)": 0.37, "rev-vdW-DF2": 0.2, "RPBE": 0.32}], "agreement": {"margin": 0.03, "all methods but RPBE": {"on_each_member's_sign": {"agree": 2, "disagree": 0}, "on_each_pair's_order": {"agree": 1, "disagree": 0}}, "all methods": {"on_each_member's_sign": {"agree": 2, "disagree": 0}, "on_each_pair's_order": {"agree": 1, "disagree": 0}}, "HSE06-D3(BJ) against r²SCAN+rVV10": {"on_each_member's_sign": {"agree": 2, "disagree": 0}, "on_each_pair's_order": {"agree": 1, "disagree": 0}, "mean_difference": 0.015, "mean_absolute_difference_as_percent_of_the_mean_size": 5.6, "mean_absolute_difference_in_changes_between_members_as_percent_of_their_mean_size": 21.7}, "rev-vdW-DF2 against r²SCAN+rVV10": {"on_each_member's_sign": {"agree": 2, "disagree": 0}, "on_each_pair's_order": {"agree": 1, "disagree": 0}, "mean_difference": -0.095, "mean_absolute_difference_as_percent_of_the_mean_size": 21.3, "mean_absolute_difference_in_changes_between_members_as_percent_of_their_mean_size": 30.4}, "RPBE against r²SCAN+rVV10": {"on_each_member's_sign": {"agree": 2, "disagree": 0}, "on_each_pair's_order": {"agree": 1, "disagree": 0}, "mean_difference": 0.025, "mean_absolute_difference_as_percent_of_the_mean_size": 7.9, "mean_absolute_difference_in_changes_between_members_as_percent_of_their_mean_size": 30.4}}}]}